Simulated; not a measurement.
{"formula": "LaAgZnIn", "space_group": "F-43m", "property": "plasma frequency and Fermi velocity", "method": {"name": "r²SCAN", "program": "The DFT code and BoltzTraP2 26.3.1", "known_error": "In our tests on 28 metals, its plasma frequencies missed the measured ones by 13% in the median and were mostly too high, most of all in the magnets Fe and FeSn, at 1.7 and 2.6 times the measured."}, "notes": ["BoltzTraP2 interpolated the bands from 84 irreducible k-points. The sums over the Fermi surface are at 300 K, without spin–orbit coupling. The plasma frequency is Drude's, unscreened. All electrons are taken to have one mean free path λ, which isn't calculated. Correlations that make electrons heavier are left out."], "structure": {"cell": {"a": 7.127}, "sites": [["La", "4a", 0, 0, 0], ["Ag", "4c", 0.25, 0.25, 0.25], ["Zn", "4d", 0.75, 0.75, 0.75], ["In", "4b", 0.5, 0.5, 0.5]], "relaxed_in": "r²SCAN", "starting_structure": "a calculated one from the Alexandria database"}, "values": {"plasma_frequency_eV": 5.63, "rms_fermi_velocity_1e5_m_per_s": 8.42, "resistivity_times_mean_free_path_1e-16_ohm_m2": 13.2}, "ground_state": {"method": "r²SCAN", "program": "dft", "energy_above_hull_meV_per_atom": 49, "magnetic_order": "none"}, "notes_on_the_results": {"notes": ["On their own k-mesh, these sums have 0.39 states per eV and atom at the Fermi level."]}, "run_times": {"this_property": ["r²SCAN single point with band energies, 3 runs (4 atoms, 8×8×8 k-mesh): from 8 s (bands at 35 k-points) to 18 s (bands at 320 k-points) on 4 vCPUs (AMD EPYC), summing to 35 s.", "BoltzTraP2, band interpolation and Boltzmann transport, 2 runs (4 atoms): 6 s (2 bands, 35 irreducible k-points) and 8 s (3 bands, 84 irreducible k-points) on 4 vCPUs (Intel Xeon).", "Together these used 3.3 vCPU-minutes."]}}